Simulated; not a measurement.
{"formula": "Ta3VRu2", "space_group": "P4/mmm", "property": "electric field gradients and quadrupole couplings", "method": {"name": "r²SCAN", "program": "dft", "known_error": "In our tests on 74 crystals, 83 quadrupole couplings of various elements lay typically 10% from the measured ones, and within 25% four times in five, though small ones can be far off."}, "notes": ["The gradients are for atoms at rest. Vzz is the tensor's principal value of largest size. A coupling is the size of eQVzz/h, for the isotope's tabulated quadrupole moment Q (Stone, IAEA, INDC(NDS)-0833, 2021). A site's number counts its element's sites in the structure's order.", "Spin–orbit coupling is left out, which can move the gradients at and beside Ta. In our tests it moved some heavy elements' by next to nothing, and Bi's in Bi₂Se₃ by over half."], "caution": "Some of these results are doubtful; see the notes after them.", "values": {"sites": {"Ta1": {"Vzz_1e21_V_per_m2": 4.04, "asymmetry": 0.0, "isotope": "181Ta", "quadrupole_coupling_size_MHz": 310, "highest_NQR_line_MHz": 66.4}, "Ta2": {"Vzz_1e21_V_per_m2": -1.52, "asymmetry": 0.0, "isotope": "181Ta", "quadrupole_coupling_size_MHz": 117, "highest_NQR_line_MHz": 25.0}, "V": {"Vzz_1e21_V_per_m2": 4.93, "asymmetry": 0.0, "Vzz_axis": "along c", "isotope": "51V", "quadrupole_coupling_size_MHz": 6.2, "highest_NQR_line_MHz": 1.33}, "Ru": {"Vzz_1e21_V_per_m2": -4.19, "asymmetry": 0.0, "isotope": "101Ru", "quadrupole_coupling_size_MHz": 46.6, "highest_NQR_line_MHz": 14.0}}}, "structure": {"cell": {"a": 3.139, "c": 9.513}, "sites": [["Ta", "1a", 0, 0, 0], ["Ta", "2g", 0, 0, 0.3403], ["V", "1d", 0.5, 0.5, 0.5], ["Ru", "2h", 0.5, 0.5, 0.1626]], "relaxed_in": "r²SCAN", "starting_structure": "a calculated one from the Alexandria database"}, "ground_state": {"method": "r²SCAN", "program": "dft", "energy_above_hull_meV_per_atom": 31, "magnetic_order": "none"}, "notes_on_the_results": {"notes": ["By Löwdin's projections, V's d orbitals hold 4.05 electrons, and dxy + dx²−y² − (dxz + dyz)/2 − dz² is +0.01, with z along the axis of Vzz. These counts move charge from anions to cations, so they compare only between sites with like neighbours, and to about 0.03 electron. A positive imbalance makes Vzz more positive, but uneven p orbitals, which aren't counted, often outweigh it.", "At Ta1, Ta2 and Ru, a coarser mesh of k-points may change the gradient by up to a quarter, or by 0.04 × 10²¹ V/m² where it is small.", "The remaining notes are on the crystal's structure and ground state.", "The crystal lies 31 meV per atom above another structure of this formula, one from our own calculations in space group Cmmm."]}, "run_times": {"this_property": ["r²SCAN single point with electric field gradients (6 atoms, 4,056 k-points): 13 s on 16 vCPUs (Intel Xeon).", "r²SCAN single point with electric field gradients (6 atoms, 1,960 k-points): 11 s on 4 vCPUs (AMD EPYC).", "r²SCAN single point (6 atoms, 968 k-points): 7 s on 4 vCPUs (AMD EPYC).", "Together these used 4.7 vCPU-minutes."]}}